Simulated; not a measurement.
{"formula": "AgSiTeO6", "space_group": "C2/c", "property": "altermagnetism and spin splitting", "method": {"name": "r²SCAN", "program": "dft", "known_error": "Its classing of a given order agreed with a second analysis for all 137 antiferromagnets in our tests, so it is as sure as the calculated order and structure."}, "notes": ["These values belong to the calculated collinear order, which may well not be the real one, and another order would have others.", "In the calculated order, spins are opposed in all of the Ag–Ag pairs at 4.84 Å and in none at 4.93 Å. The real crystal's pattern can be another.", "The values leave out spin–orbit coupling.", "The remaining notes are on the crystal's structure and ground state.", "r²SCAN can choose the wrong magnetic order, or give one to a crystal that really has none."], "caution": "The crystal's structure or ground state is in some doubt; see the notes after the results.", "structure": {"cell": {"a": 4.928, "b": 8.588, "c": 9.678, "beta": 93.06}, "sites": [["Ag", "4a", 0, 0, 0], ["Si", "4e", 0, 0.3031, 0.25], ["Te", "4e", 0, 0.6387, 0.25], ["O", "8f", 0.1368, 0.4622, 0.3555], ["O", "8f", 0.1818, 0.1618, 0.3582], ["O", "8f", 0.216, 0.213, 0.8521]], "relaxed_in": "r²SCAN", "starting_structure": "a calculated one from the Alexandria database"}, "values": {"is_altermagnet": false, "largest_spin_moment_within_a_sphere_μB": 0.49, "best_other_order_less_best_altermagnet_meV_per_magnetic_atom": -6.4}, "ground_state": {"method": "r²SCAN", "program": "dft", "energy_above_hull_meV_per_atom": 69, "magnetic_order": "antiferromagnetic", "kind_of_order_is_decided_in_this_method": false}, "notes_on_the_results": {"notes": ["It isn't an altermagnet, since a translation takes one spin's atoms to the other's, which makes the two spins' bands the same at every k-point. Of the orders that were searched, the best altermagnet lies 6.4 meV per Ag higher.", "The remaining notes are on the crystal's structure and ground state.", "The crystal's relaxation began in space group P-31c with 18 atoms in the primitive cell, and didn't keep that symmetry.", "The magnetic order is undecided, since the states that were compared may fill their orbitals differently.", "Against the structure on which the magnetic orders were first compared, the lowest one's relaxation strains the crystal by up to 3.0% and shifts atoms by up to 0.28 Å.", "Without a U, the gap in r²SCAN of a compound with moments on an open d shell can be several times too narrow."]}}